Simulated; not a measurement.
{"formula": "CoHfF6", "space_group": "R-3m", "property": "relaxed structure and formation energy", "method": {"name": "r²SCAN+U (U = 2.3 eV on Co)", "program": "dft", "known_error": "On oxides and halides with a U in our tests, it missed measured formation enthalpies by 0.03 eV per atom and volumes by 1% on average. Its competing phases and elements may have used any of our builds. Put on one zero, their energies agreed within 0.13 meV per atom in nine of ten, but about one magnetic run in fifty ended in another state."}, "notes": ["A learned potential took the relaxation's first steps, and DFT finished it. No distortion of lower symmetry was looked for, except any that an order of spins or orbitals brings, so the crystal may be unstable against one.", "The values with spin–orbit coupling rest on a further run, with no atom moved and the spins started along c. All the others leave it out.", "The hull is built from a list of measured and predicted phases of these elements, in the same method. Most of those were relaxed by a learned potential and then loosely by DFT, which in a few left the potential's cell as it was.", "The energies of the metals with a U, and of O₂, F₂ and Cl₂, each have a shift that is fitted to measured formation enthalpies.", "In our tests on fluorides of Cr and Co, the method favoured the metal's higher valence by about 0.2 eV per metal atom, which bears on the energy above the hull.", "The formation energy is relative to Co's fitted energy, hcp Hf and F₂'s fitted energy.", "Its gap is called direct or indirect in the zone of the magnetic cell, which is twice as large as the crystal's primitive cell and folds its bands.", "In our tests on five chlorides and bromides, the gap in r²SCAN with a U was up to 1.5 eV too narrow. We have tested no fluoride, whose gap may be several eV too narrow.", "r²SCAN+U can choose the wrong magnetic order, or give one to a crystal that really has none.", "With a U, an order of the d orbitals can distort a crystal far more than it really does."], "caution": "Some of these results are doubtful; see the notes after them.", "values": {"formation_energy_eV_per_atom": -3.425, "energy_above_hull_meV_per_atom": 19, "band_gap_eV": 4.02, "gap_is_direct": false, "least_direct_gap_eV": 4.1, "density_g_per_cm3": 4.46, "volume_Å3_per_atom": 16.37, "magnetic_order": "antiferromagnetic", "kind_of_order_is_decided_in_this_method": true, "net_moment_μB_per_formula_unit": 0.0, "formation_energy_with_spin_orbit_eV_per_atom": -3.423, "band_gap_with_spin_orbit_eV": 4.02, "dimensions_of_bonding": 3, "is_polar": false, "nearest_neighbours_Å": {"Hf–F": 2.0, "Co–F": 2.03}, "neighbours": {"Co": "6 F at 2.03 Å [CoF₆ octahedron]", "Hf": "6 F at 2.00 Å [HfF₆ octahedron]", "F": "1 Hf at 2.00 Å and 1 Co at 2.03 Å (Hf–F–Co 179°)"}, "lowest_mixture_of_other_formulas": [{"formula": "HfF4", "space_group": "P4_2/m", "share_of_atoms": 0.625, "formation_energy_eV_per_atom": -4.093, "structure_is_by_analogy": true}, {"formula": "CoF2", "space_group": "P4_2/mnm", "share_of_atoms": 0.375, "formation_energy_eV_per_atom": -2.363, "structure_is_from": "the Materials Project"}], "energy_above_that_mixture_meV_per_atom": 19}, "structure": {"cell": {"a": 5.731, "c": 13.81}, "sites": [["Co", "3a", 0, 0, 0], ["Hf", "3b", 0, 0, 0.5], ["F", "18h", 0.1645, 0.8355, 0.5835]], "relaxed_in": "r²SCAN+U (U = 2.3 eV on Co)", "before_relaxation": {"source": "a calculated one, made by putting other elements into a structure from the Materials Project or the Crystallography Open Database and relaxing it with the learned potential PET-OMat", "space_group": "Fm-3m", "cell": {"a": 8.102}, "sites": [["Co", "4a", 0, 0, 0], ["Hf", "4b", 0.5, 0.5, 0.5], ["F", "24e", 0.2527, 0, 0]]}}, "notes_on_the_results": {"notes": ["The crystal's relaxation began in space group Fm-3m with 8 atoms in the primitive cell, and didn't keep that symmetry.", "Through its 6 F, Co shares corners with 6 Hf. Through its 6 F, Hf shares corners with 6 Co.", "The HfF₄ in the mixture lies 6 meV per atom below a measured form, which is in space group C2/c (COD 1539700).", "Another structure of this formula, one built by analogy with a form of CoZrF₆, in space group R-3, lies 2 meV per atom below the crystal, which counts as a tie, and its volume is about 4% smaller.", "Occupations of the d shells' natural orbitals, out of 1 for each spin, with U = 2.3 eV on Co: Co, majority 1.00 × 3, 0.99 × 2 and minority 1.00 × 2, 0.07 × 2, 0.03.", "The electrons with a U may settle in several states, and this is the lowest that a search found in this cell. The orbitals with a U have less symmetry than the starting structure, and the atoms were free to follow."]}, "run_times": {"relaxation_and_ground_state": ["r²SCAN+U single point, 4 runs (8 atoms, 4×4×4 k-mesh, spin-polarised): 9 to 16 s each on 4 vCPUs (AMD EPYC), summing to 49 s.", "r²SCAN+U search for the lowest filling of the orbitals, 3 runs (spin-polarised, light settings): from 10 s (16 atoms, 15 k-points) to 66 s (8 atoms, 25 k-points) on 4 vCPUs (AMD EPYC), summing to 1.8 min.", "r²SCAN+U single point, 10 runs: from 6 s (8 atoms, 4×4×4 k-mesh, light settings) to 18 s (16 atoms, 32 k-points, spin-polarised, light settings) on 4 vCPUs (AMD EPYC), summing to 1.9 min.", "r²SCAN+U relaxation, 3 runs (8 atoms, 4×4×4 k-mesh, spin-polarised): from 13 s (2 steps) to 67 s (11 steps) on 4 vCPUs (AMD EPYC), summing to 1.7 min.", "r²SCAN+U relaxation, 3 runs (spin-polarised, 2 steps): from 9 s (8 atoms, 7×7×7 k-mesh) to 29 s (16 atoms, 200 k-points) on 16 vCPUs (AMD EPYC), summing to 49 s.", "r²SCAN+U single point with band energies, 2 runs (16 atoms, 200 k-points, spin-polarised): 29 s (bands at 77 k-points) and 33 s (bands at 90 k-points) on 16 vCPUs (AMD EPYC).", "r²SCAN+U single point with band energies (16 atoms, 24 k-points, bands at 8 k-points, spin-polarised): 23 s on 4 vCPUs (AMD EPYC).", "r²SCAN+U+SOC single point with band energies (16 atoms, 24 k-points, bands at 8 k-points): 23 s on 16 vCPUs (AMD EPYC).", "Together these used 62 vCPU-minutes."]}}